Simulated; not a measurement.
{"formula": "LiTaO3", "space_group": "R3c", "property": "relaxed structure and ground state", "method": {"name": "revPBE", "program": "dft", "in_general": "The crystal is relaxed with density functional theory in a plane-wave PAW code, using revPBE, a GGA functional, with spin. DFT starts from a learned potential's guess (PET-MAD or PET-OMat) where that lies near the starting structure, and from the starting structure too where the guess goes far. A few collinear magnetic orders are tried wherever a moment survives, and the relaxation keeps the starting symmetry unless such an order lowers it. All this is at 0 K, for perfectly ordered crystals, without zero-point energy, spin–orbit coupling, a Hubbard U or long-range dispersion forces."}, "values": {"volume_Å3_per_atom": 11.1, "density_g_per_cm3": 7.06, "formation_energy_eV_per_atom": -2.564, "band_gap_eV": 3.8, "least_direct_gap_eV": 3.81, "magnetic_order": "none"}, "structure": {"cell": {"a": 5.239, "c": 14.01}, "sites": [["Li", "6a", 0, 0, 0], ["Ta", "6a", 0, 0, 0.2182], ["O", "18b", 0.0533, 0.3418, 0.2865]], "relaxed_in": "revPBE", "starting_structure": "a measured one from the Crystallography Open Database", "before_relaxation": {"space_group": "R3c", "cell": {"a": 5.154, "c": 13.783}, "sites": [["Li", "6a", 0, 0, 0], ["Ta", "6a", 0, 0, 0.2201], ["O", "18b", 0.0495, 0.3434, 0.289]]}}, "measured": ["Measured at 293 K: a = 5.154 Å and c = 13.783 Å (Hsu et al., Acta Crystallographica B, 1997; COD 2101846). The relaxed volume is 5.0% larger. In the measured cell, the relaxed fractional coordinates put every atom within 0.03 Å of its measured place."], "notes_on_the_results": {"notes": ["Relaxed LiTaO₃: space group R3c, 10 atoms in the primitive cell, 11.10 Å³ per atom, 7.06 g/cm³", "Neighbours: Li has 6 O (3 at 2.11 and 3 at 2.32 Å) [LiO₆ octahedron, angles 73 to 111°]. Ta has 6 O (3 at 1.92 and 3 at 2.11 Å) [TaO₆ octahedron, angles 82 to 97°]. O has 2 Ta at 1.92 and 2.11 Å and 2 Li at 2.11 and 2.32 Å. The shortest Li–Ta distance is 3.06 Å, Li–Li 3.82 Å and Ta–Ta 3.82 Å.", "Formation energy: −2.564 eV per atom, from bcc Li (space group Im-3m), bcc Ta (space group Im-3m) and O₂ molecules.", "Magnetism: no moments survive from a start with parallel spins.", "Band gap (revPBE): 3.80 eV, indirect, from a point near k = (0, 0, 0.39) to Γ. At their nearest, the two edges' k-points lie 0.17 Å⁻¹ apart. The least direct gap is 3.81 eV, at Γ. Here k is in the reciprocal axes of the conventional cell."]}, "run_times": {"this_calculation": ["revPBE single point, 2 runs (10 atoms): 4 s (108 k-points, spin-polarised) and 6 s (7×7×7 k-mesh) on 4 vCPUs (AMD EPYC).", "revPBE relaxation (10 atoms, 108 k-points, 8 steps): 6 s on 4 vCPUs (AMD EPYC).", "revPBE single point with band energies, 4 runs (10 atoms, 108 k-points): from 3 s (bands at 4 k-points) to 7 s (bands at 66 k-points) on 4 vCPUs (AMD EPYC), summing to 18 s.", "Together these used 2.3 vCPU-minutes."]}}